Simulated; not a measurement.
{"formula": "Y7Ni3", "space_group": "P6_3mc", "property": "plasma frequency and Fermi velocity", "method": {"name": "r²SCAN", "program": "The DFT code and BoltzTraP2 26.3.1", "known_error": "In our tests on 28 metals, its plasma frequencies missed the measured ones by 13% in the median and were mostly too high, most of all in the magnets Fe and FeSn, at 1.7 and 2.6 times the measured."}, "notes": ["BoltzTraP2 interpolated the bands from 112 irreducible k-points. The sums over the Fermi surface are at 300 K, without spin–orbit coupling. The plasma frequency is Drude's, unscreened. All electrons are taken to have one mean free path λ, which isn't calculated. Correlations that make electrons heavier are left out.", "These are the figures of the magnetic order that is given, and can change much with that order.", "The remaining notes are on the crystal's structure and ground state.", "r²SCAN can give a metal moments that are too large, or that the real one lacks, and can choose the wrong order."], "structure": {"cell": {"a": 9.691, "c": 6.235}, "sites": [["Y", "2b", "1/3", "2/3", 0], ["Y", "6c", 0.1263, 0.8737, 0.1882], ["Y", "6c", 0.4592, 0.5408, 0.5233], ["Ni", "6c", 0.1898, 0.8102, 0.7747]], "relaxed_in": "r²SCAN", "starting_structure": "a calculated one from the Alexandria database"}, "values": {"plasma_frequency_eV": 1.23, "rms_fermi_velocity_1e5_m_per_s": 1.09, "resistivity_times_mean_free_path_1e-16_ohm_m2": 39.4, "lowest_plasma_frequency_eV": 1.22, "highest_plasma_frequency_eV": 1.23, "resistivity_times_mean_free_path_along_best_axis_1e-16_ohm_m2": 38.2, "resistivity_times_mean_free_path_along_worst_axis_1e-16_ohm_m2": 40.0, "spin_polarisation_of_current_percent": 8}, "ground_state": {"method": "r²SCAN", "program": "dft", "energy_above_hull_meV_per_atom": 27, "magnetic_order": "ferromagnetic"}, "notes_on_the_results": {"notes": ["The plasma frequency is 1.22 eV in the ab plane and 1.23 along c, with a root mean square of 1.23.", "The resistivity times λ is 40.0 × 10⁻¹⁶ Ω m² in the ab plane and 38.2 along c, with a harmonic mean of 39.4.", "The mean plasma frequency is 0.90 eV for the majority spin and 0.83 eV for the minority spin, which add in squares. In these sums the two spins have 0.77 and 0.45 states per eV and atom, with root-mean-square velocities of 1.01 and 1.22 × 10⁵ m/s. With one relaxation time, the current's spin polarisation is 8%, in favour of the majority spin."]}, "run_times": {"this_property": ["r²SCAN single point with band energies, 5 runs (20 atoms, 200 k-points, spin-polarised): from 49 s (bands at 25 k-points) to 4.7 min (bands at 112 k-points) on 16 vCPUs, summing to 14 min.", "BoltzTraP2, band interpolation and Boltzmann transport, 3 runs (20 atoms, 30 bands): from 5 s (25 irreducible k-points) to 6 s (112 irreducible k-points) on 4 vCPUs (AMD EPYC), summing to 16 s.", "Together these used 3.9 vCPU-hours."]}}